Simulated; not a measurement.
{"formula": "Au2ZrIn", "space_group": "Fm-3m", "property": "surface energy and work function", "of": {"face": "(1 0 0)", "terminations": ["ZrIn, with 2 Au at 1.69 Å beneath it as cut", "2 Au, with ZrIn at 1.69 Å beneath it as cut"]}, "method": {"name": "r²SCAN on a slab", "program": "dft", "known_error": "In our r²SCAN tests, work functions were 0.2 eV too low on average and up to 0.7 (37 faces of 16 crystals), and five elements' mean surface energies within 21% of measurement; compounds' are untested."}, "notes": ["The surface stress is rough: in our test on one face of a metal, it went from 0.8 to 1.9 N/m with the mesh and the thickness.", "The cut breaks 17.5 Au–In (2.93 Å), 17.5 Au–Zr (2.93 Å), 8.7 Au–Au (3.38 Å) and 8.7 Zr–In (3.38 Å) bonds per nm², for the two new faces together.", "The slab's two sides differ, so its energy and stress are their means, and any pair of numbers is in the order of the terminations.", "The slab is bare and stoichiometric. A learned potential (PET-OMat) chose its cut and starting positions, from which r²SCAN relaxed it, with its middle held. A reconstruction may have been missed, and no other thickness was tried.", "The values leave out spin–orbit coupling."], "structure": {"cell": {"a": 6.77}, "sites": [["Au", "8c", 0.25, 0.25, 0.25], ["Zr", "4a", 0, 0, 0], ["In", "4b", 0.5, 0.5, 0.5]], "relaxed_in": "r²SCAN", "starting_structure": "a measured one from the Crystallography Open Database", "slab": {"atoms": 20, "thickness_A": 16.9, "surface_cell": {"a": 4.79, "b": 4.79, "gamma": 90.0}}}, "values": {"mean_surface_energy_J_per_m2": 1.41, "work_function_eV": [3.8, 4.81], "mean_tensile_surface_stress_averaged_over_directions_N_per_m": 1.8, "outer_atoms_move_out_from_slab_middle_A": [{"Zr": -0.2, "In": 0.15}, {"Au": -0.12}]}, "ground_state": {"method": "r²SCAN", "program": "dft", "energy_above_hull_meV_per_atom": 29, "magnetic_order": "none"}, "notes_on_the_results": {"notes": ["Another cut of this face gives 1.28 J/m²."]}, "run_times": {"this_property": ["The learned potential PET-OMat, first guess at the structure, which DFT may not use (4 atoms): 9 s on 4 vCPUs (Intel Xeon).", "The learned potential PET-OMat, screening and relaxations of candidate slabs, 3 runs (at most 112 atoms): from 26 s (1 face) to 97 s (8 faces) on 16 vCPUs (AMD EPYC), summing to 3.2 min.", "r²SCAN relaxation in a fixed cell (28 atoms, 48 k-points, cell with vacuum, 5 steps): 4 s on one H100 GPU.", "r²SCAN single point, 2 runs: 84 s (8 atoms, 1,428 k-points) and 2.0 min (28 atoms, 96 k-points, cell with vacuum) on 16 vCPUs (Intel Xeon).", "r²SCAN single point (4 atoms, 2,688 k-points): 41 s on 4 vCPUs (AMD EPYC 9R45).", "r²SCAN relaxation in a fixed cell, 4 runs (cell with vacuum): from 16 s (16 atoms, 64 k-points, 4 steps) to 72 s (32 atoms, 40 k-points, 7 steps) on 16 vCPUs (AMD EPYC), summing to 3.0 min.", "r²SCAN single point, 5 runs: from 16 s (16 atoms, 144 k-points, cell with vacuum) to 80 s (40 atoms, 72 k-points, cell with vacuum) on 16 vCPUs (AMD EPYC), summing to 3.4 min.", "r²SCAN single point, 2 runs (4 atoms): 33 s (2,448 k-points) and 37 s (2,880 k-points) on 4 vCPUs (AMD EPYC).", "Together these used 3.6 vCPU-hours and 4 s of an H100.", "These runs were for 5 cuts of its faces together."]}}